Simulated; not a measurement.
{"formula": "KCu2H3P2O8F2", "space_group": "C2/m", "property": "magnetic ground state among collinear orders", "method": {"name": "r²SCAN+U (U = 3 eV on Cu)", "program": "dft", "known_error": "It can choose the wrong order, or give one to a crystal that really has none, and on three antiferromagnets of divalent Cu in our tests, r²SCAN with a U made the strongest coupling 1.3 to 1.9 times the measured one. Its competing phases and elements may have used one too. Put on one zero, their energies agreed within 0.13 meV per atom in nine of ten, but about one magnetic run in fifty ended in another state."}, "notes": ["The moments are spins alone, and a site's is that within a sphere whose radius is about 0.4 of its atom's shortest bond.", "A label such as O3 counts that element's sites, in the structure's order.", "In our tests on ten oxides and oxychlorides of divalent Cu, the gap in r²SCAN with a U missed measured ones by 0.4 eV on average, and was from 1.0 too narrow to 0.4 too wide."], "caution": "Some of these results are doubtful; see the notes after them.", "values": {"magnetic_order": "antiferromagnetic", "kind_of_order_is_decided_in_this_method": false, "net_moment_μB_per_formula_unit": 0.0, "site_moments_μB": {"Cu": [0.77, -0.77], "O3": [0.04, -0.04]}, "list_of_orders": [{"order": "the ground state's order (spins opposed in all of the Cu–Cu pairs at 3.18 Å, all at 4.53 Å and all at 6.94 Å)", "energy_meV_per_magnetic_atom": -0.3}, {"order": "spins opposed in all of the Cu–Cu pairs at 3.18 Å, all at 4.53 Å and none at 6.94 Å", "energy_meV_per_magnetic_atom": -0.3}, {"order": "spins opposed in none of the Cu–Cu pairs at 3.18 Å, none at 4.53 Å and all at 6.94 Å", "energy_meV_per_magnetic_atom": 0.0}, {"order": "parallel spins", "energy_meV_per_magnetic_atom": 0}]}, "structure": {"cell": {"a": 9.064, "b": 6.356, "c": 7.802, "beta": 118.01}, "sites": [["K", "2a", 0, 0, 0], ["Cu", "4f", 0.25, 0.25, 0.5], ["H", "2c", 0, 0, 0.5], ["H", "4i", 0.1959, 0, 0.7084], ["P", "4i", 0.4347, 0, 0.2394], ["O", "4i", 0.1509, 0, 0.5688], ["O", "4i", 0.3129, 0, 0.3196], ["O", "8j", 0.0349, 0.299, 0.2715], ["F", "4i", 0.317, 0, 0.0083]], "relaxed_in": "r²SCAN+U (U = 3 eV on Cu)", "starting_structure": "a calculated one from the Materials Project"}, "ground_state": {"method": "r²SCAN+U", "program": "dft", "energy_above_hull_meV_per_atom": 2}, "notes_on_the_results": {"notes": ["By their coarse meshes of k-points, the list's energies can be several meV off.", "The lowest orders that were compared lie within 1 meV per magnetic atom of each other, so in this method the crystal would order only below about 10 K, if at all, unless other pairs of spins couple more strongly.", "The magnetic order is undecided, since the lowest states are too close to rank with confidence. One of them has a net moment of 2.0 μB per formula unit, and the values are for another. Spins are opposed in all of the Cu–Cu pairs at 3.18 Å and in all at 4.53 Å. The spins form alternating (110) layers, 2.5 Å apart.", "This is the lowest state found from 11 collinear starts. The list's distances and energies, per Cu, are from rougher runs with fewer k-points, on the structure relaxed from parallel spins. With the full k-points, and relaxed only where that promised a gain, this state lies 0.3 meV per Cu below parallel spins. Relaxing this order promised next to no gain, so its structure is the one to which the parallel start relaxed. The gap depends on the order: in r²SCAN+U and on the same k-points, another state, with a net moment of 2.0 μB per formula unit, has a gap that is 0.27 eV narrower. The list leaves out further states, from +0.1 up.", "The electrons with a U may settle in several states, and this is the lowest that a search found in this cell."]}}